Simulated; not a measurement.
{"formula": "KRuBr5", "space_group": "P-1", "property": "magnetic ground state among collinear orders", "method": {"name": "r²SCAN+rVV10", "program": "dft", "known_error": "On insulators without a U in our tests, it told rightly whether a magnet has a net moment or is an antiferromagnet in 124 of 135, missed measured ordered moments by 0.4 μB on average, and gave an order to 9 of 22 that really have none. Its competing phases and elements may have used any of our builds. Put on one zero, their energies agreed within 0.13 meV per atom in nine of ten, but about one magnetic run in fifty ended in another state."}, "notes": ["The moments are spins alone, and a site's is that within a sphere whose radius is about 0.4 of its atom's shortest bond. That holds only a third to three quarters of a 4d or 5d ion's spin.", "A label such as Ru2 counts that element's sites, in the structure's order.", "Without a U, the gap in r²SCAN+rVV10 of a compound with moments on an open d shell can be several times too narrow."], "caution": "Some of these results are doubtful; see the notes after them.", "values": {"magnetic_order": "antiferromagnetic", "kind_of_order_is_decided_in_this_method": true, "net_moment_μB_per_formula_unit": 0.0, "site_moments_μB": {"Ru2": [1.31, -1.31], "Ru1": [1.29, -1.29], "Br4": [0.1, -0.1], "Br5": [0.12, -0.12]}, "list_of_orders": [{"order": "the ground state's order (spins opposed in all of the Ru1–Ru2 pairs at 4.57 Å, all of the Ru2–Ru2 pairs at 7.09 Å and all at 7.12 Å)", "energy_meV_per_magnetic_atom": -19.0}, {"order": "spins opposed in all of the Ru1–Ru2 pairs at 4.57 Å, all of the Ru2–Ru2 pairs at 7.09 Å and none at 7.12 Å", "energy_meV_per_magnetic_atom": -15.5}, {"order": "spins opposed in all of the Ru1–Ru2 pairs at 4.57 Å, none of the Ru2–Ru2 pairs at 7.09 Å and all at 7.12 Å", "energy_meV_per_magnetic_atom": -12.2}, {"order": "parallel spins", "energy_meV_per_magnetic_atom": 0}]}, "structure": {"cell": {"a": 7.085, "b": 7.124, "c": 9.143, "alpha": 97.41, "beta": 105.91, "gamma": 110.44}, "sites": [["K", "2i", 0.2566, 0.5994, 0.3052], ["Ru", "1a", 0, 0, 0], ["Ru", "1b", 0, 0, 0.5], ["Br", "2i", 0.1745, 0.0664, 0.2941], ["Br", "2i", 0.1779, 0.7575, 0.9679], ["Br", "2i", 0.1926, 0.3821, 0.6205], ["Br", "2i", 0.3149, 0.9483, 0.6463], ["Br", "2i", 0.3207, 0.2871, 0.0154]], "relaxed_in": "r²SCAN+rVV10", "starting_structure": "a calculated one from the Alexandria database"}, "ground_state": {"method": "r²SCAN+rVV10", "program": "dft", "energy_above_hull_meV_per_atom": 31}, "notes_on_the_results": {"notes": ["By their coarse meshes of k-points, the list's energies can be several meV off.", "The crystal's relaxation began in space group C2/c with 14 atoms in the primitive cell, and didn't keep that symmetry.", "Spins are opposed in all of the Ru1–Ru2 pairs at 4.57 Å. The spins form alternating (−1 1 2) layers, 3.6 Å apart.", "This is the lowest state found from 22 collinear starts. The list's distances and energies, per Ru, are from rougher runs with fewer k-points, on one structure close to the final one. With the two compared states relaxed and with the full k-points, this state lies 18.1 meV per Ru below parallel spins. The list leaves out further states. In the list, the state at 0 is a metal.", "Parallel spins end 192 meV per Ru lower from a later start than from their first one, which may come from another structure, other moments or another filling of the orbitals.", "The ground state leaves out spin–orbit coupling, which is strong on Ru, and can change or remove the moments, and with them the order and any gap."]}}